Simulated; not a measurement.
{"formula": "K3Sr(CO3)(PO4)", "space_group": "P2_1/m", "property": "orbital make-up of the electronic states", "method": {"name": "r²SCAN, with Löwdin's projections of the states", "program": "our DFT code", "known_error": "In our tests on 61 crystals, our DFT code and VASP agreed within 0.05 eV on a centre and 1 point on a share nine times in ten, but another choice of orbitals often changes a share by 10 to 60% of itself, and typically moves a centre by 0.1 eV, or by 0.3 for an early metal's d and 0.7 for a metal's p."}, "notes": ["Our DFT code projects the states on free atoms' orbitals, made orthogonal by Löwdin's method, and our own script averages over energy, so counts and shares are approximate.", "A shell's centre is the mean energy of the middle 80% of its filled states, over all its element's atoms, and its marks are the means around their 10% and 90% points. Its count includes its share of the bonds, so a formally empty shell has one too.", "What a shell has below the lowest energy that is counted, as in the 2s bands of N, O and F, is left out, so its count can be short.", "Energies are from the valence-band top, and states are counted down to −12 eV, or −17 for K 3p. A shell may have gaps between its marks, so its centre is a mean and needn't be a level. Weight in a distant band can pull a mark far out, and the centre too.", "The shares of the highest filled and the lowest empty state are means over any states that are degenerate with them. Those within 0.3 eV can differ, since a flatter band nearby can outweigh that state.", "The empty d shell of Sr is projected on for the shares, and not for the counts.", "The d shell of Sr is wide enough to take in part of the neighbours' states, so its weight in the filled states can be too high.", "The remaining notes are on the crystal's structure and ground state.", "The gap in r²SCAN is typically 20 to 30% too narrow, by our tests."], "caution": "Some of these results are doubtful; see the notes after them.", "structure": {"cell": {"a": 5.603, "b": 7.459, "c": 9.993, "beta": 91.01}, "sites": [["K", "2e", 0.2426, 0.25, 0.4178], ["K", "4f", 0.2531, 0.5027, 0.7495], ["Sr", "2e", 0.7745, 0.25, 0.8778], ["C", "2e", 0.7489, 0.25, 0.5748], ["P", "2e", 0.2994, 0.25, 0.0906], ["O", "2e", 0.2083, 0.25, 0.9431], ["O", "2e", 0.5551, 0.25, 0.6436], ["O", "2e", 0.5757, 0.25, 0.0905], ["O", "2e", 0.7383, 0.25, 0.4461], ["O", "2e", 0.9536, 0.25, 0.6368], ["O", "4f", 0.2128, 0.0812, 0.1657]], "relaxed_in": "r²SCAN", "starting_structure": "a calculated one from the Materials Project"}, "values": {"filled_shells": {"K 3p": {"electrons_per_atom": 6.0, "centre_eV": -11.76, "lower_mark_eV": -12.1, "upper_mark_eV": -11.5}, "C 2p": {"electrons_per_atom": 1.4, "centre_eV": -5.5, "lower_mark_eV": -5.7, "upper_mark_eV": -5.4}, "P 3p": {"electrons_per_atom": 1.1, "centre_eV": -4.39, "lower_mark_eV": -4.6, "upper_mark_eV": -3.1}, "O 2p": {"electrons_per_atom": 5.0, "centre_eV": -2.29, "lower_mark_eV": -6.0, "upper_mark_eV": -0.2}}, "shares_within_0.3_eV_of_the_valence_band_top_percent": {"O 2p": 97, "Sr 4d": 1, "the rest": 2}, "shares_within_0.3_eV_of_the_conduction_band_bottom_percent": {"O 2p": 2, "Sr 4d": 1, "the rest": 97}, "shares_of_the_highest_filled_state_percent": {"O 2p": 97, "Sr 4d": 1, "the rest": 1}, "shares_of_the_lowest_empty_state_percent": {"the rest": 99}}, "ground_state": {"method": "r²SCAN", "program": "our DFT code", "energy_above_hull_meV_per_atom": 28, "magnetic_order": "none"}, "notes_on_the_results": {"notes": ["The highest energy at which K 3p holds most of the states is −11.44 eV, and the next band begins 3.85 eV above that.", "The rest of the states lies in shells that aren't named, such as most elements' outer s, or in no orbital, as between the atoms. At the conduction-band bottom it is so large that the named shells are a poor description. Most metals' empty p shells aren't projected on, so their neighbours' counts and shares take in part of that weight."]}, "run_times": {"this_property": ["Our DFT code, r²SCAN single point with density of states, 2 runs (26 atoms, 60 k-points, 480-point k-mesh for the density of states): 92 s to 2.1 min each on 16 vCPUs (Intel Xeon).", "Of these, the runs added for the analysis of the shells (methods run: r²SCAN) used 34 vCPU-minutes.", "Of these, the runs added for the analysis of the band edges (methods run: r²SCAN) used 25 vCPU-minutes.", "A calculation may also rest on runs that weren't added for it."]}}